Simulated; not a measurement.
{"formula": "CuMgInF6", "space_group": "P4_2nm", "property": "plasma frequency and Fermi velocity", "method": {"name": "r²SCAN", "program": "The DFT code and BoltzTraP2 26.3.1", "known_error": "In our tests on 28 metals, its plasma frequencies missed the measured ones by 13% in the median and were mostly too high, most of all in the magnets Fe and FeSn, at 1.7 and 2.6 times the measured."}, "notes": ["BoltzTraP2 interpolated the bands from 594 irreducible k-points. The sums over the Fermi surface are at 300 K, without spin–orbit coupling. The plasma frequency is Drude's, unscreened. All electrons are taken to have one mean free path λ, which isn't calculated. Correlations that make electrons heavier are left out.", "The remaining notes are on the crystal's structure and ground state.", "r²SCAN puts Cu's and Ag's filled d levels too high, so such a compound's gap is typically 1 to 2 eV too narrow, and can close."], "caution": "Some of these results are doubtful; see the notes after them.", "structure": {"cell": {"a": 4.847, "c": 9.716}, "sites": [["Cu", "2a", 0, 0, 0], ["Mg", "2a", 0, 0, 0.3332], ["In", "2a", 0, 0, 0.6682], ["F", "4c", 0.1872, 0.1872, 0.4952], ["F", "4c", 0.198, 0.198, 0.1833], ["F", "4c", 0.2124, 0.2124, 0.8224]], "relaxed_in": "r²SCAN", "starting_structure": "a calculated one from the Alexandria database"}, "values": {"plasma_frequency_eV": 0.57, "rms_fermi_velocity_1e5_m_per_s": 1.35, "resistivity_times_mean_free_path_1e-16_ohm_m2": 333, "lowest_plasma_frequency_eV": 0.55, "highest_plasma_frequency_eV": 0.59, "resistivity_times_mean_free_path_along_best_axis_1e-16_ohm_m2": 291, "resistivity_times_mean_free_path_along_worst_axis_1e-16_ohm_m2": 464}, "ground_state": {"method": "r²SCAN", "program": "dft", "energy_above_hull_meV_per_atom": 108, "magnetic_order": "none"}, "notes_on_the_results": {"notes": ["The plasma frequency is 0.59 eV in the ab plane and 0.55 along c, with a root mean square of 0.57. On their own k-mesh, these sums have 0.087 states per eV and atom at the Fermi level.", "The resistivity times λ is 291 × 10⁻¹⁶ Ω m² in the ab plane and 464 along c, with a harmonic mean of 333.", "In this method it has few carriers, whose number rests on a slight overlap of the bands, so these figures are only rough."]}, "run_times": {"this_property": ["r²SCAN single point with band energies, 7 runs (18 atoms, 192 k-points): from 12 s (bands at 50 k-points) to 61 s (bands at 320 k-points) on 16 vCPUs (AMD EPYC), summing to 3.6 min.", "BoltzTraP2, band interpolation and Boltzmann transport, 4 runs (18 atoms): from 3 s (5 bands, 50 irreducible k-points) to 4 s (6 bands, 594 irreducible k-points) on 4 vCPUs (AMD EPYC), summing to 13 s.", "Together these used 58 vCPU-minutes."]}}